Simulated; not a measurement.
{"title": "Diffusion of Ru through HfC, by Hf vacancies", "series": ["Guests in HfC, on the Hf site", "Ru in conducting carbides, on a metal's site"], "method": "Plane-wave PAW DFT in our DFT code, in a neutral periodic cell of the ideal crystal, of fixed size, at 0 K, with no zero-point energy or spin–orbit coupling. The learned potentials PET-MAD-S 1.6 and PET-OMat-S 1.0 proposed starting structures, and give none of the values. r²SCAN relaxed them with quicker settings: a 2×2×2 k-mesh, a smearing of 0.2 eV, coarser grids, larger cores for a host's late metals, and plane waves that fade out around 390 eV. r²SCAN's energies are single points at those structures, on a 5×5×5 mesh (interpolated from a coarser one) with that cutoff at 450 eV and a search for lower electronic and magnetic states, and are extrapolated from a smearing of 0.1 eV to none. PBEsol, RPBE and optB86b-vdW gave single points on the coarse mesh, with spin only where r²SCAN has moments and with those structures stretched to each one's own lattice, and take r²SCAN's correction for the mesh. HSE06 did likewise at r²SCAN's lattice, for r²SCAN's lowest form and highest saddle alone, though a hybrid on so coarse a mesh is unreliable in a conductor.", "search": "As the barrier was high, each potential led a search of its own. In the one that is kept, the potential found 86 forms and tried 362 paths between them. Over both, r²SCAN made 64 relaxations, screened the saddles that could matter by single points, and made 21 climbing-image elastic bands, from bent starts. No saddle's vibrations were calculated. The search allows one vacancy, within 6.0 Å of the guest, and at most one host atom on a wrong site, so it leaves out clusters of vacancies. This is diffusion through the perfect lattice, while in a real film grain boundaries are often much faster.", "definitions": "The migration barrier is the highest saddle of the lowest path found on which the guest can travel without end, over the defect's lowest form. The pair has to travel as a whole, so the vacancy must also get round the guest, or leave it and come back. A binding energy is positive where the two attract. The activation energies are the highest saddle over the lone guest on its site, with and without the cost of making the vacancy, and hold at low temperature while few guests are paired. But where a vacancy costs less than the binding energy, most guests on these sites are paired in equilibrium, so the one with equilibrium vacancies counts from the pair, and equals the migration barrier. Clusters aren't allowed for. A guest that prefers another sort of site has to pay that difference too. A removed host atom goes to a reservoir at either of two limits. Each is where the host meets that pure element (hexagonal close-packed Hf; diamond) or, if that comes first, where the other element's vacancies cost nothing. Each method has its own limits, which are named as in r²SCAN. These are outer bounds, which ignore antisites, the host's other compounds and any that the guest would form. A relaxation volume is by how much the defect would swell a free crystal, and directions are on the conventional cell's three axes.", "known_errors": "Against measurements, the main method's activation energies with equilibrium vacancies, taken at a pure element's chemical potential or midway between the two and not at these records' narrower limits, were 51% off on average (2.25 eV, and at worst 101% too high, for Mo in MoSi₂) for 10 cases in TiC, ZrC, NbC, NiAl, MoSi₂, TiSi₂, CoSi₂ and TiN, and 9 were too high. That misses our mark for the values. The other functionals erred alike. The cell's size and the search's limits explain a part. The rest, which wasn't tested, is probably that real samples are off stoichiometry, and diffuse by clusters of defects or along boundaries. So diffusion in a real film may be many decades faster. The barrier wasn't checked apart from the other terms. In tests, a final mesh 1.6 times as dense moved 9 barriers by 0.01 eV on average (0.4% of their size, and 0.03 eV at most), and 21 vacancies' formation energies by 0.03 eV on average (1.4% of their size, and 0.13 eV at most). Cells of twice the size moved 14 barriers by 0.09 eV on average (3.0% of their size, and 0.39 eV at most), and 12 vacancies' formation energies by 0.07 eV on average (2.3% of their size, and 0.29 eV at most). VASP in our DFT code's place moved 7 barriers by 0.01 eV on average (0.3% of their size, and 0.02 eV at most), and 4 vacancies' formation energies by 0.01 eV on average (0.3% of their size, and 0.02 eV at most). The search can miss a lower path or form. Of 53 routes that a test searched again, twice as hard and with other potentials, 4 ended with a saddle or a resting form over 0.1 eV lower, and 2 with one that much higher, by up to 23% of the barrier. Binding energies are less sure in proportion. The denser mesh moved 7 of them by 0.03 eV on average (9% of their size, and 0.06 eV at most), and the larger cells moved 10 by 0.04 eV (10%, and 0.14 eV at most).", "doubts": ["Some of these results are doubtful; see the notes after them."], "host": {"name": "HfC", "structure": "rock salt", "space_group": "Fm-3m (225)", "r²SCAN lattice constants, Å": [4.641, 4.641, 4.641], "r²SCAN bulk modulus, GPa": 245, "supercell": "128 sites, at least 13.13 Å from their images", "formation energy, eV per atom": {"r²SCAN": -1.14, "PBEsol": -1.0, "RPBE": -0.97, "optB86b-vdW": -1.05}, "r²SCAN mean Bader charges, e": {"Hf": 2.07, "C": -2.07}, "r²SCAN chemical potentials, in eV from the pure elements'": {"Hf-rich (where C vacancies cost nothing)": {"Hf": -0.84, "C": -1.44}, "C-rich": {"Hf": -2.28, "C": 0.0}}}, "values": {"migration barrier, eV": {"r²SCAN": 4.55, "PBEsol": 4.38, "RPBE": 4.29, "optB86b-vdW": 4.35, "HSE06": 4.83}, "vacancy's formation energy, eV": {"against pure Hf": {"r²SCAN": 9.13, "PBEsol": 9.01, "RPBE": 8.19, "optB86b-vdW": 9.04}, "Hf-rich (where C vacancies cost nothing)": {"r²SCAN": 8.29, "RPBE": 7.36, "optB86b-vdW": 8.36}, "C-rich": {"r²SCAN": 6.85, "RPBE": 6.24, "optB86b-vdW": 6.94}}, "activation energy with equilibrium vacancies, eV": {"Hf-rich (where C vacancies cost nothing)": {"r²SCAN": 11.73, "PBEsol": 11.4, "RPBE": 10.52, "optB86b-vdW": 11.57}, "C-rich": {"r²SCAN": 10.29, "PBEsol": 10.18, "RPBE": 9.4, "optB86b-vdW": 10.15}}, "the lone vacancy": "It rebuilds itself, which gains 0.72 eV in r²SCAN with the quicker settings. Empty or shared sites: Hf, C. An atom of C lies off the sites, 1.35 Å from an atom of C.", "binding energy of the lowest pair, eV": {"PBEsol": 1.19, "RPBE": 1.13, "optB86b-vdW": 1.14}, "activation energy at a fixed concentration of vacancies, eV": {"r²SCAN": 3.44, "RPBE": 3.16, "optB86b-vdW": 3.21}, "the path's highest hop that moves the guest": {"in which": "the guest moves 3.37 Å", "its top over the lowest pair, eV": {"r²SCAN": 3.71, "PBEsol": 3.64, "RPBE": 3.49, "optB86b-vdW": 3.51}}, "directions": "That barrier is for travel in all three dimensions."}, "rates": {"about": "Each is log₁₀ of a rate in s⁻¹, as ν exp(−E/kT) with that functional's energy. ν is 3.3 THz, the frequency in a sine-shaped well of the limiting hop's r²SCAN height, length and mass. That leaves out the entropy and the number of equivalent hops, which can add two or more decades, and an error of 0.1 eV is 0.75 decades at 400 °C.", "one pair's passages over the highest saddle": {"100 °C": {"r²SCAN": -48.9, "PBEsol": -46.7, "RPBE": -45.5, "optB86b-vdW": -46.2}, "400 °C": {"r²SCAN": -21.5, "PBEsol": -20.3, "RPBE": -19.6, "optB86b-vdW": -20.0}, "800 °C": {"r²SCAN": -8.8, "PBEsol": -8.1, "RPBE": -7.7, "optB86b-vdW": -7.9}}}, "the lowest form, in r²SCAN": {"form": "The guest is on a site of Hf, 0.28 Å from its centre. Empty or shared sites: C (2.5 Å from the guest), Hf (3.6 Å from the guest). An atom of C (3.0 Å from the guest) lies off the sites, 1.34 Å from an atom of C.", "guest's nearest atoms' distances, Å": {"C": [2.13, 2.14, 2.29, 2.31, 2.4]}, "guest's Bader charge, e": 0.42, "guest's Bader volume, Å³": 16.6, "guest's moment, μB": 0.0, "relaxation volume, Å³": -3.7, "atoms around the guest (x y z from it, Å)": "C -0.03 2.12 0.21; C -0.03 -0.18 -2.13; C 2.28 -0.15 0.17; C -2.29 -0.18 0.22; C 0.10 -2.34 0.55; Hf -0.03 2.14 -2.13; C 0.84 -2.40 1.67; Hf 2.27 2.12 0.20; Hf 2.28 -0.16 -2.12; Hf -2.33 -0.19 -2.09; Hf -2.32 2.10 0.21; Hf -0.03 -2.49 -2.13; Hf -0.04 2.22 2.54; Hf 2.34 -0.13 2.49; Hf -2.36 -2.48 0.28; Hf 2.44 -2.51 0.05"}, "the highest saddle, in r²SCAN": {"on a hop in which": "an atom of Hf moves 3.35 Å and an atom of C moves 1.56 Å", "guest's nearest atoms' distances, Å": {"C": [1.99, 2.07, 2.15, 2.4]}, "guest's Bader charge, e": 0.38, "guest's Bader volume, Å³": 15.8, "guest's moment, μB": 0.0, "relaxation volume, Å³": -1.4, "atoms around the guest (x y z from it, Å)": "C -1.95 -0.31 0.25; C 0.07 2.06 0.19; C 0.08 -0.25 -2.13; C 2.38 -0.23 0.18; C 0.12 -2.55 0.51; Hf -0.67 -1.52 2.48; Hf 0.07 2.08 -2.15; Hf -2.22 2.05 0.25; Hf -2.24 -0.26 -2.13; Hf 2.38 2.06 0.19; Hf 2.39 -0.23 -2.13; Hf 0.03 2.12 2.54; Hf 0.08 -2.58 -2.14; C 0.92 -2.86 1.62; Hf 2.44 -0.18 2.48"}, "path": {"about": "Energies here are r²SCAN's with the quicker settings, over form A, which is the lowest with the final ones. These hops can be repeated without end, and each round advances the guest by 1.64 Å along [1 0 1] on average.", "forms": {"A": {"energy, eV": 0.0, "form": "The guest is on a site of Hf, 0.28 Å from its centre. Empty or shared sites: C (2.5 Å from the guest), Hf (3.6 Å from the guest). An atom of C (3.0 Å from the guest) lies off the sites, 1.34 Å from an atom of C."}, "B": {"energy, eV": 0.02, "form": "The guest is on a site of Hf, 0.37 Å from its centre. Empty or shared sites: Hf (3.6 Å from the guest), C (4.3 Å from the guest). An atom of C (2.2 Å from the guest) lies off the sites, 1.35 Å from an atom of C."}, "C": {"energy, eV": 1.5, "form": "The guest is on a site of Hf, 0.58 Å from its centre. Empty or shared sites: C (2.7 Å from the guest), Hf (3.3 Å from the guest). An atom of C (2.0 Å from the guest) lies off the sites, 1.52 Å from an atom of C."}, "D": {"energy, eV": 0.02, "form": "The guest is on a site of Hf, 0.3 Å from its centre. Empty or shared sites: C (2.6 Å from the guest), Hf (3.4 Å from the guest). An atom of C (4.1 Å from the guest) lies off the sites, 1.35 Å from an atom of C."}}, "hops": [{"from": "A", "to": "B", "in which": "an atom of C moves 2.82 Å and an atom of C moves 1.25 Å", "top, eV": 1.56}, {"from": "B", "to": "A", "in which": "an atom of C moves 2.82 Å and an atom of C moves 1.25 Å", "top, eV": 1.56}, {"from": "A", "to": "C", "in which": "an atom of Hf moves 3.35 Å and an atom of C moves 1.56 Å", "top, eV": 4.49}, {"from": "C", "to": "D", "in which": "the guest moves 3.37 Å", "top, eV": 3.69}, {"from": "D", "to": "A", "in which": "an atom of C moves 1.72 Å", "top, eV": 1.99}]}, "notes_on_the_results": {"doubts": ["The search stopped with hops still untried that might give a lower path."]}, "run_times": ["r²SCAN relaxation of the perfect supercell, in our DFT code (128 atoms): 133 s on 16 vCPUs (AMD EPYC).", "r²SCAN single points at the full cutoff, on the fine mesh with a search for lower electronic states, and on the coarse mesh, in our DFT code, 7 runs (127 to 128 atoms): 469 to 1,366 s each on 32 vCPUs (AMD EPYC, Intel Xeon).", "single points in PBEsol, RPBE, optB86b-vdW, in our DFT code, 4 runs (127 to 128 atoms): 216 to 5,812 s each on 8 vCPUs (AMD EPYC, AMD EPYC 9755).", "relaxations of a reference crystal or molecule in each functional, in our DFT code, 8 runs (2 to 8 atoms): 5 to 24 s each on 8 vCPUs (AMD EPYC).", "a search for forms and paths with the learned potential PET-OMat-S 1.0, which only proposes structures (127 atoms): 2,182 s on 8 vCPUs (AMD EPYC).", "a stretch of the search for the lowest path, which is many r²SCAN relaxations and elastic bands, in our DFT code, 18 runs (127 atoms): 13 to 15,040 s each on 16 vCPUs (AMD EPYC, AMD EPYC 9755, Intel Xeon).", "a search for forms and paths with the learned potential PET-MAD-S 1.6, which only proposes structures (127 atoms): 6,950 s on 8 vCPUs (Intel Xeon).", "single points in HSE06, in our DFT code (127 atoms): 78 s on one H100.", "a search for single sites' forms with the learned potential PET-OMat-S 1.0, which only proposes structures, 2 runs (127 to 128 atoms): 63 to 692 s each on 4 vCPUs (AMD EPYC, Intel Xeon).", "r²SCAN relaxations of one site, in our DFT code, 2 runs (127 to 128 atoms): 668 to 1,408 s each on 8 vCPUs (AMD EPYC)."]}